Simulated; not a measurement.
{"formula": "TlInTe2", "space_group": "I4/mcm", "property": "relaxed structure and ground state", "method": {"name": "r²SCAN+rVV10", "program": "dft", "spin_orbit_shift_from": {"band gap": "r²SCAN+rVV10+SOC", "formation energy": "r²SCAN+rVV10+SOC"}, "in_general": "The crystal is relaxed with density functional theory in a plane-wave PAW code, using r²SCAN+rVV10, with spin. That is r²SCAN, a meta-GGA functional, with the nonlocal rVV10 term for dispersion forces. DFT starts from a learned potential's guess (PET-MAD or PET-OMat) where that lies near the starting structure, and from the starting structure too where the guess goes far. A few collinear magnetic orders are tried wherever a moment survives, and the relaxation keeps the starting symmetry unless such an order lowers it. All this is at 0 K, for perfectly ordered crystals, without zero-point energy, spin–orbit coupling or a Hubbard U."}, "structure": {"cell": {"a": 8.525, "c": 7.22}, "sites": [["Tl", "4a", 0, 0, 0.25], ["In", "4b", 0, 0.5, 0.25], ["Te", "8h", 0.1803, 0.6803, 0]], "relaxed_in": "r²SCAN+rVV10", "starting_structure": "a measured one from the Crystallography Open Database", "before_relaxation": {"space_group": "I4/mcm", "cell": {"a": 8.478, "c": 7.185}, "sites": [["Tl", "4a", 0, 0, 0.25], ["In", "4b", 0, 0.5, 0.25], ["Te", "8h", 0.18, 0.68, 0]]}}, "values": {"volume_Å3_per_atom": 32.79, "density_g_per_cm3": 7.27, "formation_energy_eV_per_atom": -0.476, "cohesive_energy_eV_per_atom": 2.98, "band_gap_eV": 0.71, "least_direct_gap_eV": 0.93, "formation_energy_with_spin_orbit_eV_per_atom": -0.437, "band_gap_with_spin_orbit_eV": 0.62, "magnetic_order": "none"}, "measured": ["Measured at an unlisted temperature: a = 8.478 Å and c = 7.185 Å (Banys et al., Materials Letters 9, 269, 1990; COD 1537729). The relaxed volume is 1.6% larger. In the measured cell, the relaxed fractional coordinates put every atom within 0.01 Å of its measured place."], "notes_on_the_results": {"notes": ["Relaxed TlInTe₂: space group I4/mcm, 8 atoms in the primitive cell, 32.79 Å³ per atom, 7.27 g/cm³", "Neighbours: Tl has 2 Tl at 3.61 Å and 8 Te at 3.61 Å. In has 4 Te at 2.83 Å [InTe₄ tetrahedron, angles 101 to 114°]. Te has 2 In at 2.83 Å (79° apart) and 4 Tl at 3.61 Å. The shortest In–In distance is 3.61 Å.", "Formation energy: −0.476 eV per atom, from hcp Tl (space group P6_3/mmc), fcc In (space group Fm-3m) and trigonal Te (space group P3_121).", "Magnetism: no moments survive from a start with parallel spins.", "Band gap (r²SCAN+rVV10): 0.71 eV, indirect, from the zone-boundary point k = (1, 0, 0) to a point near k = (0.5, 0.5, 0.26). The least direct gap is 0.93 eV, at a point near k = (1, 0, 0.11). Here k is in the reciprocal axes of the conventional cell.", "Band gap in r²SCAN+rVV10, with spin–orbit coupling: 0.62 eV, against 0.71 eV without it. With it the least direct gap is 0.72 eV.", "In r²SCAN+rVV10 the coupling raises the formation energy by 0.039 eV per atom, to −0.437."]}, "run_times": {"this_calculation": ["r²SCAN+rVV10 single point, 2 runs (8 atoms): 11 s (45 k-points) and 34 s (32 k-points, spin-polarised) on 4 vCPUs (Intel Xeon).", "r²SCAN+rVV10 relaxation, 2 runs (8 atoms): 58 s (32 k-points, 6 steps) and 60 s (4×4×4 k-mesh, 5 steps) on 4 vCPUs (Intel Xeon).", "r²SCAN+rVV10 relaxation (8 atoms, 144 k-points, 4 steps): 43 s on 16 vCPUs (Intel Xeon).", "r²SCAN+rVV10 single point with band energies (8 atoms, 5×5×5 k-mesh, bands at 60 k-points): 19 s on 16 vCPUs (Intel Xeon).", "r²SCAN+rVV10 single point with band energies, 5 runs (8 atoms, 5×5×5 k-mesh, bands at 10 k-points): 12 to 25 s each on 4 vCPUs, summing to 87 s.", "r²SCAN+rVV10+SOC single point with band energies (8 atoms, 45 k-points, bands at 12 k-points): 35 s on 16 vCPUs (Intel Xeon).", "Together these used 43 vCPU-minutes."]}}